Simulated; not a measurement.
{"formula": "AgAuO2", "space_group": "I4_122", "property": "Bader charges", "method": {"name": "r²SCAN, with Bader's analysis of the density", "program": "our DFT code", "known_error": "In our tests on over 100 crystals, our DFT code's and VASP's mean charges of an element differed by 0.01 e in the median, and by about 0.3 e at most, in perchlorates, where our DFT code's match a calculation with all the electrons."}, "notes": ["A Bader charge is not an oxidation state: in a salt it's usually smaller, and in an alloy it also counts how the atoms share the space.", "Our own script averages the atoms' charges, and gives any maximum of the density on a bond between two like atoms of a non-metal or metalloid to those atoms.", "Electrons between the atoms, as in an electride, count as an atom's unless the density has a maximum there.", "The values leave out spin–orbit coupling.", "The remaining notes are on the crystal's structure and ground state.", "r²SCAN puts Cu's and Ag's filled d levels too high, so such a compound's gap is typically 0.8 to 1.5 eV too narrow, and can close."], "caution": "The crystal's structure or ground state is in some doubt; see the notes after the results.", "structure": {"cell": {"a": 4.728, "c": 10.668}, "sites": [["Ag", "4a", 0, 0, 0], ["Au", "4b", 0, 0, 0.5], ["O", "8f", 0.2848, 0.25, 0.125]], "relaxed_in": "r²SCAN", "starting_structure": "a calculated one from the Materials Project"}, "values": {"mean_charges_e": {"Ag": 0.74, "Au": 1.02, "O": -0.88}, "mean_basin_volumes_Å3": {"Ag": 18.5, "Au": 18.9, "O": 11.1}}, "ground_state": {"method": "r²SCAN", "program": "our DFT code", "energy_above_hull_meV_per_atom": 71, "magnetic_order": "none"}, "notes_on_the_results": {"notes": ["The remaining notes are on the crystal's structure and ground state.", "The crystal lies 71 meV per atom above another structure of this formula, one from the Materials Project in space group P2_1/c."]}, "run_times": {"this_property": ["Our DFT code, r²SCAN single point with Bader charges (8 atoms, 864 k-points): 18 s on 4 vCPUs (AMD EPYC)."]}}